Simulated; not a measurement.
{"formula": "MnTeS4", "space_group": "P2/m", "property": "relaxed structure and formation energy", "method": {"name": "r²SCAN+rVV10", "program": "dft", "known_error": "On layered crystals in our tests, it missed measured formation enthalpies by 0.08 eV per atom and volumes by 1.9% on average. Its competing phases and elements may have used any of our builds. Put on one zero, their energies agreed within 0.13 meV per atom in nine of ten, but about one magnetic run in fifty ended in another state."}, "notes": ["A learned potential took the relaxation's first steps, and DFT finished it. No distortion of lower symmetry was looked for, except any that an order of spins or orbitals brings, so the crystal may be unstable against one.", "The values with spin–orbit coupling rest on a further run, with no atom moved and the spins started along c. All the others leave it out.", "The hull is built from a list of measured and predicted phases of these elements, in the same method. Most of those were relaxed by a learned potential and then loosely by DFT, which in a few left the potential's cell as it was.", "In our tests the cohesive energies of 22 transition metals missed by 0.4 eV per atom on average, and a compound carries its elements' errors in proportion.", "A label such as S1 counts that element's sites, in the structure's order.", "Our list of phases has no other structure of this formula, so none was compared.", "r²SCAN+rVV10 can give a metal moments that are too large, or that the real one lacks, and can choose the wrong order."], "caution": "Some of these results are doubtful; see the notes after them.", "values": {"formation_energy_eV_per_atom": -0.312, "energy_above_hull_meV_per_atom": 88, "cohesive_energy_eV_per_atom": 3.36, "band_gap_eV": 0.0, "states_at_fermi_level_per_eV_per_atom": 0.05, "unenhanced_sommerfeld_coefficient_mJ_per_K2_per_mol_of_atoms": 0.11, "density_g_per_cm3": 4.05, "volume_Å3_per_atom": 21.22, "magnetic_order": "antiferromagnetic", "kind_of_order_is_decided_in_this_method": true, "net_moment_μB_per_formula_unit": 0.0, "formation_energy_with_spin_orbit_eV_per_atom": -0.305, "band_gap_with_spin_orbit_eV": 0.0, "states_at_fermi_level_with_spin_orbit_per_eV_per_atom": 0.05, "dimensions_of_bonding": 2, "is_polar": false, "nearest_neighbours_Å": {"Mn–S": 2.36, "Te–S": 2.63}, "neighbours": {"Mn": "6 S (2 at 2.36 and 4 at 2.39 Å) [MnS₆ octahedron, angles 84 to 96°]", "Te": "6 S at 2.63 Å [TeS₆ octahedron, angles 81 to 99°]", "S1": "1 Mn at 2.36 Å and 2 Te at 2.63 Å", "S2": "2 Mn at 2.39 Å (96° apart) and 1 Te at 2.63 Å"}, "shortest_distances_of_other_pairs_Å": {"Mn–Mn": 3.56}, "lowest_mixture_of_other_formulas": [{"formula": "MnS2", "space_group": "P-3m1", "share_of_atoms": 0.5, "formation_energy_eV_per_atom": -0.8, "structure_is_by_analogy": true}, {"formula": "S", "share_of_atoms": 0.333}, {"formula": "Te", "share_of_atoms": 0.167}], "energy_above_that_mixture_meV_per_atom": 88}, "structure": {"cell": {"a": 6.32, "b": 3.559, "c": 5.664, "beta": 91.52}, "sites": [["Mn", "1a", 0, 0, 0], ["Te", "1e", 0.5, 0.5, 0], ["S", "2m", 0.302, 0, 0.2543], ["S", "2n", 0.1349, 0.5, 0.7674]], "relaxed_in": "r²SCAN+rVV10", "before_relaxation": {"source": "a calculated one from the Alexandria database", "space_group": "P2/m", "cell": {"a": 6.305, "b": 3.575, "c": 6.489, "beta": 91.68}, "sites": [["Mn", "1a", 0, 0, 0], ["Te", "1e", 0.5, 0.5, 0], ["S", "2m", 0.3016, 0, 0.2237], ["S", "2n", 0.1321, 0.5, 0.7943]]}}, "notes_on_the_results": {"notes": ["The states at the Fermi level are averaged over about 0.1 eV. Its bands overlap so little that this average may be what gives it most of them, so they and the Sommerfeld coefficient are only rough.", "Through its 6 S, Mn shares edges with 2 Mn and 4 Te. Through its 6 S, Te shares edges with 4 Mn and 2 Te.", "The strongest bonds, judged by their lengths, form layers, and the shortest contact between those is S–S at 3.44 Å.", "The formation energy is relative to antiferromagnetic δ-Mn (lower in r²SCAN+rVV10 than its usual form), trigonal Te and orthorhombic S₈.", "Any gap is under 0.05 eV, as the valence and conduction bands touch or nearly do.", "With spin–orbit coupling it has no gap, as the valence and conduction bands overlap by at least 0.02 eV. Without it there is none, as they overlap by at least 0.02 eV. The two overlaps come from different k-points, so a change in them needn't all be the coupling's.", "Its bands, in r²SCAN+rVV10, touch or overlap only slightly, and that functional can close a real gap."]}, "run_times": {"relaxation_and_ground_state": ["The learned potential PET-OMat, first guess at the structure, which DFT may not use (6 atoms): 8 s on 4 vCPUs (AMD EPYC).", "r²SCAN+rVV10 single point (6 atoms, 60 k-points, spin-polarised): 15 s on 4 vCPUs (AMD EPYC).", "r²SCAN+rVV10 single point, 19 runs (spin-polarised, light settings): from 6 s (12 atoms, 192 k-points) to 16 s (24 atoms, 84 k-points) on 16 vCPUs (AMD EPYC), summing to 2.5 min.", "r²SCAN+rVV10 relaxation, 5 runs (spin-polarised): from 14 s (6 atoms, 288 k-points, 6 steps) to 21 s (12 atoms, 336 k-points, 2 steps) on 16 vCPUs (AMD EPYC), summing to 83 s.", "r²SCAN+rVV10 single point with band energies, 2 runs (12 atoms, 336 k-points, spin-polarised): 15 s (bands at 20 k-points) and 16 s (bands at 261 k-points) on 16 vCPUs (AMD EPYC).", "r²SCAN+rVV10 single point with density of states (12 atoms, 80 k-points, 640-point k-mesh for the density of states, spin-polarised): 16 s on 16 vCPUs (AMD EPYC).", "r²SCAN+rVV10+SOC single point with density of states (12 atoms, 80 k-points, 640-point k-mesh for the density of states): 42 s on 16 vCPUs (AMD EPYC).", "r²SCAN+rVV10+SOC single point with band energies (12 atoms, 80 k-points, bands at 14 k-points): 25 s on 16 vCPUs (AMD EPYC).", "Together these used 95 vCPU-minutes."]}}